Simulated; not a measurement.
{"formula": "Bi2Te3", "space_group": "R-3m", "property": "an insulator's gap by GW with its levels iterated, and r²SCAN's screening held", "method": {"name": "evGW₀, starting from the crystal as relaxed in r²SCAN+rVV10", "program": "VASP 6.6.1; our DFT code", "as_run": ["evGW₀, by VASP on top of our DFT code's G₀W₀, on the structure that r²SCAN+rVV10 relaxed in our DFT code, without spin–orbit coupling or phonons. The levels in G are iterated, while the orbitals and the screening stay r²SCAN's."], "by_quantity": ["band gap, least direct gap: evGW₀"], "in_general": "The quasiparticle levels are put back into the Green's function until they reproduce themselves, while the orbitals and the screening stay r²SCAN's. That suits s and p semiconductors, and fails where r²SCAN's bands are poor. Spin–orbit coupling and phonons are left out. On nine simple solids it missed measured gaps, with phonons' effect removed, by 0.1 eV on average and 0.4 at worst. Our DFT code calculates the first step and VASP the further cycles. Our own scripts extrapolate the first step in plane waves and k-points, add the cycles' change, and interpolate onto denser bands."}, "notes": ["evGW₀, by VASP on top of our DFT code's G₀W₀, on the structure that r²SCAN+rVV10 relaxed in our DFT code, without spin–orbit coupling or phonons. The levels in G are iterated, while the orbitals and the screening stay r²SCAN's.", "Spin–orbit coupling on Bi and Te can narrow the gap by tenths of an eV or more where their p or d states form a band edge, above all a degenerate one."], "structure": {"cell": {"a": 4.393, "c": 31.47}, "sites": [["Bi", "6c", 0, 0, 0.3982], ["Te", "3a", 0, 0, 0], ["Te", "6c", 0, 0, 0.2141]], "relaxed_in": "r²SCAN+rVV10", "starting_structure": "a measured one from the Crystallography Open Database"}, "values": {"band_gap_by_evGW₀_in_eV": 0.9, "least_direct_gap_by_evGW₀_in_eV": 0.9}, "notes_on_the_results": {"notes": ["Band gap by evGW₀: 0.90 eV, direct, at Γ.", "Between the two edge states r²SCAN gives a gap of 0.72 eV, one step of GW from it gives 0.88 and evGW₀ gives 0.90.", "One step keeps only the share Z of the correction, 0.76 at the top and 0.78 at the bottom, and iterating the levels restores part of the rest.", "Convergence: the first step is our DFT code's, extrapolated in its k-mesh and basis, with a remainder that is fitted to higher cutoffs in small cells. What the cycles add to it is VASP's, on 16 k-points with the screening cut off at 100 eV. The numerical error is about ±0.08 eV, its largest part from the first step's extrapolations."], "on_the_method": {"caveats": ["The numerical error is about ±0.08 eV, its largest part from the first step's extrapolations."], "uncertainty_of_the_calculation": {"band gap": "0.08 eV"}}}, "run_times": {"this_calculation": ["Our DFT code, G₀W₀@r²SCAN quasiparticle energies with their ground state, 5 runs (5 atoms): from 11 s (4 k-points, 437 bands, 100 eV screening cutoff) to 5.5 min (4 k-points, 1,716 bands, 260 eV screening cutoff) on 4 vCPUs (Intel Xeon), summing to 9.2 min.", "Our DFT code, G₀W₀@r²SCAN quasiparticle energies with their ground state (5 atoms, 100 k-points, 437 bands, 100 eV screening cutoff): 21 min on 16 vCPUs (Intel Xeon).", "Our DFT code, r²SCAN+rVV10 single point with band energies (5 atoms, 144 k-points, bands at 16 k-points): 7 s on 4 vCPUs (Intel Xeon)."]}}